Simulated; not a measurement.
{"title": "On GaF₃(01-12) at its fivefold site, one Ga atom takes 2 OH in exchange for the surface's halide", "sort": "ligand exchange", "process": "A model of a step in thermal atomic layer etching. Materials and reagents are varied systematically, so this pair needn't be a known or workable etch.", "surface": "GaF₃(01-12) at its fivefold site. The reacting atom is one of the top Ga atoms, chosen for its low coordination. It starts with 5 F as neighbours, of which no F is terminal.", "notation": "Each energy is that of its equation's right side less the left, so it's negative where energy is released. What isn't in square brackets is a gas.", "series": [{"series": "On fluorides and fluorinated surfaces, a metal atom takes 2 OH in exchange for the surface's halide", "what_changes": "the surface", "here": "GaF₃(01-12) at its fivefold site"}, {"series": "On GaF₃(01-12) at its fivefold site, one Ga atom takes 2 of an anionic ligand in exchange for the surface's halide", "what_changes": "the ligand", "here": "OH"}, {"series": "On GaF₃(01-12) at its fivefold site, one Ga atom takes one OH after another", "what_changes": "their number", "here": 2}], "method": {"slab": "The slab was cut from the crystal, at r²SCAN+rVV10's lattice, as a stoichiometric and nonpolar one whose ending the learned potential PET-MAD chose. Both its sides were relaxed in r²SCAN+rVV10 before its lowest atoms were held. For this record DFT relaxed all but the 56 held atoms of the slab's 192 (Ga₄₈F₁₄₄), in a periodic cell of 14.21 by 14.21 Å at 86° (2.01 nm²) that is 30 Å high.", "dft": "Plane-wave PAW DFT in our DFT code, with a cutoff of 570 eV (around which the plane waves fade out), the Γ point alone, Gaussian smearing of 0.02 eV and a dipole correction. Each gas is one molecule in a box, at the same cutoff. Structures were converged on r²SCAN+rVV10's own forces, to 0.03 eV/Å unless a doubt says otherwise, by our optimiser, in which a learned potential only chooses the next point. Each energy is then a single point with a search for lower electronic states, magnetic ones included. The values in HSE06-D3(BJ), rev-vdW-DF2, RPBE and ωB97M-V are such single points on r²SCAN+rVV10's structures, and not those methods' own minima or saddles. RPBE has no dispersion term, so can put a state that dispersion binds, as it does a large adsorbed molecule, far too high.", "search": "Each changed surface was searched with the potential PET-MAD-S 1.6, learned from r²SCAN without spin, with D3(BJ) added, in 144 to 480 relaxations from random starts, short hot dynamics, ligands placed anew and hops of anions. Only forms in which every ligand is whole and bonded to the reacting atom, and no other metal atom has moved by over 1.6 Å, were counted. Those counts include a deeper search, from new starts and with more moves of anions, for the surface with 2 OH on its Ga atom and 2 F fewer and the surface without its Ga atom and 3 F. The vacancy was also searched without the limit on moves. More starts were then made from these states' forms and their relatives' (with other ligands, or more or fewer, on this slab or a like one), and most were first relaxed and ranked with a second learned potential. Such a start led DFT to the given form of [the surface without its Ga atom and 3 F, with its other metal atoms free to change sites]. This record's counts and times leave out that ranking, and the starts that weren't kept. Molecules' shapes and spins were searched with the learned potential OrbMol-v2. DFT relaxed the lowest one or few of each, and its own lowest is given. A lower form may exist.", "crystal": "The bulk crystal is GaF₃ in the space group R-3c, relaxed in r²SCAN+rVV10, with a 5×5×5 mesh of k-points."}, "known_errors": ["This sort missed our check against the temperatures at which chlorosilanes and TiCl₄ begin to etch fluoride powders, which tests only an order. Over 17 cases, the energy of an atom's whole removal from one flat face in r²SCAN+rVV10 put 28 of 38 like pairs (74%) in the measured order, where the mark was 75% and chance gives 50%. Those cases rest on seven slabs, and no other ligand or sort of surface was tested.", "A search with twice the effort and another seed led DFT to a form of one of the changed surfaces over 0.1 eV lower in 11 of 46 repeated cases (by up to 1.33 eV). Those repeats were made without any deeper search. On halides, slabs with 1.5 to 2.1 times the atoms changed 12 cases' energies by 0.076 eV on average (2.1% of their mean size), and by at most 0.22. VASP, on the same structures and where it found the same total moments, changed 26 cases' energies by 0.035 eV on average (1.3% of their mean size), and by at most 0.18. A finer k-mesh changed 24 cases' energies by 0.007 eV on average (0.2% of their mean size), and by at most 0.08.", "With two or more ligands on the atom, one search alone can miss a far lower form. ", "Molecules and crystals passed our check of the changes between like cases, against measured or tabulated enthalpies, which include the vibrations that these energies lack. r²SCAN+rVV10's mean errors, with their shares of the enthalpies' mean size, were 0.17 eV (5%) for 19 sublimations of halides, 0.10 eV (9%) for 13 gaseous dimers and adducts, 0.31 eV (33%) for 9 gas reactions that each exchange two to four F for Cl (half of it from InF₃ alone) and 0.33 eV (35%) for 4 reactions that form gaseous acetylacetonates. In the first two groups its values mostly lie above the enthalpies. On r²SCAN+rVV10's structures the four shares were 4, 8, 50 and 52% in HSE06-D3(BJ); 11, 10, 39 and 46% in rev-vdW-DF2; 43, 42, 41 and 53% in RPBE; 4, 5, 35 and 24% in ωB97M-V.", "Energies are electronic ones, extrapolated to no smearing, with no zero-point, thermal or entropy terms and no spin–orbit coupling. They hold for this slab and coverage, and the slab's size wasn't varied for this case.", "These are differences between minima. No barrier was calculated, nor any decomposition of the ligands, and each gas is the one written molecule, though some would condense or form larger ones."], "values": [{"quantity": "energy to take up the last ligand from its acid", "definition": "[the surface with 1 OH on its Ga atom and 1 F fewer] + H₂O → [the surface with 2 OH on its Ga atom and 2 F fewer] + HF", "eV": {"r²SCAN+rVV10": -0.02, "HSE06-D3(BJ)": -0.07, "rev-vdW-DF2": -0.06, "RPBE": 0.06, "ωB97M-V": -0.05}, "agreement": "The 4 methods with dispersion agree on the sign, and span 0.05 eV."}, {"quantity": "energy for the atom to leave with its ligands", "definition": "[the surface with 2 OH on its Ga atom and 2 F fewer] → [the surface without its Ga atom and 3 F] + GaF(OH)₂", "eV": {"r²SCAN+rVV10": 5.45, "HSE06-D3(BJ)": 4.98, "rev-vdW-DF2": 4.47, "RPBE": 2.79, "ωB97M-V": 5.29}, "agreement": "The 4 methods with dispersion agree on the sign, and span 0.98 eV, or 18% of r²SCAN+rVV10's value. RPBE, without dispersion, has the same sign as r²SCAN+rVV10."}, {"quantity": "energy for the atom to leave as its plain halide", "definition": "[the starting surface] → [the surface without its Ga atom and 3 F] + GaF₃", "eV": {"r²SCAN+rVV10": 4.76, "HSE06-D3(BJ)": 4.23, "rev-vdW-DF2": 3.73, "RPBE": 2.28, "ωB97M-V": 4.55}, "agreement": "The 4 methods with dispersion agree on the sign, and span 1.03 eV, or 22% of r²SCAN+rVV10's value. RPBE, without dispersion, has the same sign as r²SCAN+rVV10."}, {"quantity": "energy of the whole removal from this site", "definition": "[the starting surface] + 2 H₂O → [the surface without its Ga atom and 3 F] + GaF(OH)₂ + 2 HF", "eV": {"r²SCAN+rVV10": 5.14, "HSE06-D3(BJ)": 4.58, "rev-vdW-DF2": 4.07, "RPBE": 2.69, "ωB97M-V": 4.92}, "agreement": "The 4 methods with dispersion agree on the sign, and span 1.07 eV, or 21% of r²SCAN+rVV10's value. RPBE, without dispersion, has the same sign as r²SCAN+rVV10."}, {"quantity": "energy of the vacancy's healing", "definition": "[the surface without its Ga atom and 3 F] → [the surface without its Ga atom and 3 F, with its other metal atoms free to change sites]", "eV": {"r²SCAN+rVV10": -1.06, "HSE06-D3(BJ)": -1.05, "rev-vdW-DF2": -1.06, "RPBE": -1.36, "ωB97M-V": -1.1}, "agreement": "The 4 methods with dispersion agree on the sign, and span 0.05 eV, or 5% of r²SCAN+rVV10's value. RPBE, without dispersion, has the same sign as r²SCAN+rVV10."}, {"quantity": "energy of the whole removal from the bulk crystal", "definition": "[one Ga atom's share of the bulk crystal] + 2 H₂O → GaF(OH)₂ + 2 HF", "eV": {"r²SCAN+rVV10": 3.31, "HSE06-D3(BJ)": 2.88, "rev-vdW-DF2": 2.55, "RPBE": 1.55, "ωB97M-V": 3.12}, "agreement": "The 4 methods with dispersion agree on the sign, and span 0.76 eV, or 23% of r²SCAN+rVV10's value. RPBE, without dispersion, has the same sign as r²SCAN+rVV10."}], "notes": ["The energies of leaving and removal are to the vacancy at the atom's own site. Adding the energy of healing gives them once its neighbours have moved."], "states": {"about": "All of these are r²SCAN+rVV10's, unless a key names another method. An atom's number is its place in the cell, and a bonded neighbour is any atom within about 1.3 times the sum of the covalent radii. A slab's gap and edges are those of the whole thin slab at its k-points, surface states and underside included, so they aren't the material's own. Where a molecule has no bound empty level, its LUMO is a state of its box. The dipole is the whole cell's, and is positive where its positive end is on top. Numbers differ from state to state. Positions are those of the reacting atom, its ligands and their bonded neighbours, or of the atoms around a vacancy, with the vacuum along +z.", "each": [{"state": "the starting surface", "formula": "Ga₄₈F₁₄₄", "bonded_neighbours_Å": {"Ga44": "F173 1.83, F96 1.84, F172 1.84, F171 1.85, F175 1.85"}, "bonds_that_tie_it_to_the_surface_Å": {"Ga44": [1.83, 1.84, 1.84, 1.85, 1.85]}, "bader_charges_e": {"Ga44": 2.23}, "gap_eV": {"r²SCAN+rVV10": 4.49, "HSE06-D3(BJ)": 6.03}, "band_edges_from_the_vacuum_eV": {"r²SCAN+rVV10": {"highest_filled": -10.25, "lowest_empty": -5.76}, "HSE06-D3(BJ)": {"highest_filled": -11.43, "lowest_empty": -5.4}}, "dipole_e_Å": 0.0, "positions_Å": "Ga44 1.17 7.77 14.68; F96 -0.48 7.32 15.37; F171 2.97 8.10 14.45; F172 1.01 9.45 15.44; F173 0.60 8.18 12.99; F175 1.55 5.98 14.48"}, {"state": "the surface with 1 OH on its Ga atom and 1 F fewer", "formula": "Ga₄₈HOF₁₄₃", "other_starts_relaxed_by_dft_lie_higher_by_eV": [0.17, 0.37, 0.38], "bonded_neighbours_Å": {"Ga44": "F172 1.84, F170 1.85, F171 1.87, F174 1.90, O192 1.84"}, "bonds_that_tie_it_to_the_surface_Å": {"Ga44": [1.84, 1.85, 1.87, 1.9]}, "ligands'_bonds_to_metal_atoms_Å": ["OH: O192–Ga15 1.93, O192–Ga44 1.84"], "rise_from_its_starting_place_Å": 0.02, "bader_charges_e": {"Ga44": 2.18, "O192": -1.27, "sum over the ligands": -0.61}, "gap_eV": {"r²SCAN+rVV10": 4.35, "HSE06-D3(BJ)": 5.86}, "dipole_e_Å": 0.16}, {"state": "the surface with 2 OH on its Ga atom and 2 F fewer", "formula": "Ga₄₈H₂O₂F₁₄₂", "other_starts_relaxed_by_dft_lie_higher_by_eV": [0.1, 0.11, 0.32], "bonded_neighbours_Å": {"Ga44": "F171 1.84, F170 1.88, F173 1.91, O193 1.87, O191 1.87"}, "bonds_that_tie_it_to_the_surface_Å": {"Ga44": [1.84, 1.88, 1.91]}, "ligands'_bonds_to_metal_atoms_Å": ["OH: O191–Ga44 1.87, O191–Ga48 1.91", "OH: O193–Ga15 1.92, O193–Ga44 1.87"], "rise_from_its_starting_place_Å": 0.04, "bader_charges_e": {"Ga44": 2.15, "O191": -1.25, "O193": -1.28, "sum over the ligands": -1.24}, "gap_eV": {"r²SCAN+rVV10": 4.39, "HSE06-D3(BJ)": 5.89}, "band_edges_from_the_vacuum_eV": {"r²SCAN+rVV10": {"highest_filled": -9.87, "lowest_empty": -5.48}, "HSE06-D3(BJ)": {"highest_filled": -11.01, "lowest_empty": -5.11}}, "dipole_e_Å": 0.32, "positions_Å": "Ga15 -2.27 7.72 15.16; Ga44 1.14 7.79 14.72; Ga48 1.47 11.30 15.11; F170 2.97 8.08 14.42; F171 0.60 8.18 13.01; F173 1.58 5.96 14.41; O191 1.05 9.48 15.54; H192 0.63 9.46 16.41; O193 -0.45 7.25 15.54; H194 -0.34 6.42 16.04"}, {"state": "H₂O", "formula": "H₂O", "bonded_neighbours_Å": {"H1": "O2 0.96"}, "bader_charges_e": {"H1": 0.57, "O2": -1.14}}, {"state": "HF", "formula": "HF", "bonded_neighbours_Å": {"H1": "F2 0.92"}, "bader_charges_e": {"H1": 0.72, "F2": -0.72}}, {"state": "the surface without its Ga atom and 3 F", "formula": "Ga₄₇F₁₄₁", "other_starts_relaxed_by_dft_lie_higher_by_eV": [0.08, 0.1, 0.12, 0.19], "bonded_neighbours_Å": {"F170": "Ga40 1.77", "F172": "Ga44 1.72", "F95": "Ga15 1.73", "Ga47": "F180 1.72, F158 1.84, F173 1.89, F166 1.92, F76 1.93", "Ga44": "F172 1.72, F168 1.85, F169 1.89, F98 1.91, F171 1.92", "Ga45": "F179 1.72, F140 1.83, F127 1.86, F148 1.94, F167 1.97", "Ga31": "F174 1.86, F138 1.87, F141 1.90, F139 1.91, F137 1.92, F140 1.94"}, "gap_eV": {"r²SCAN+rVV10": 4.33, "HSE06-D3(BJ)": 5.87}, "dipole_e_Å": 0.64, "positions_Å": "Ga31 8.52 7.81 14.83; Ga44 1.09 4.17 14.93; Ga45 5.00 7.67 15.12; Ga47 1.45 11.27 14.92; F95 12.64 7.85 16.36; F170 0.66 8.26 12.97; F172 1.39 5.84 15.25"}, {"state": "GaF(OH)₂", "formula": "GaH₂O₂F", "other_starts_relaxed_by_dft_lie_higher_by_eV": [0.08], "bonded_neighbours_Å": {"Ga1": "F2 1.75, O5 1.75, O3 1.75"}, "bader_charges_e": {"Ga1": 1.92, "F2": -0.73, "O3": -1.18, "O5": -1.18}, "homo_lumo_gap_eV": {"r²SCAN+rVV10": 5.97, "HSE06-D3(BJ)": 7.07}, "positions_Å": "Ga1 8.62 7.98 8.06; F2 9.41 7.69 6.54; O3 6.87 7.95 8.14; H4 6.48 7.77 7.28; O5 9.60 8.30 9.49; H6 10.54 8.28 9.29"}, {"state": "GaF₃", "formula": "GaF₃", "bonded_neighbours_Å": {"Ga1": "F4 1.72, F2 1.72, F3 1.72"}, "bader_charges_e": {"Ga1": 2.07, "F4": -0.69}}, {"state": "the surface without its Ga atom and 3 F, with its other metal atoms free to change sites", "formula": "Ga₄₇F₁₄₁", "other_starts_relaxed_by_dft_lie_higher_by_eV": [0.74, 0.94, 0.95, 1.15, 1.26], "bonded_neighbours_Å": {"F172": "Ga45 1.95, Ga44 1.96", "Ga45": "F95 1.85, F170 1.86, F169 1.90, F172 1.95, F97 1.98, F96 1.99", "F169": "Ga45 1.90, Ga47 1.97", "F170": "Ga45 1.86, Ga40 1.89", "F95": "Ga45 1.85, Ga15 1.92", "Ga15": "F174 1.71, F179 1.89, F99 1.90, F177 1.91, F95 1.92", "Ga31": "F139 1.72, F138 1.84, F137 1.90, F166 1.91, F127 2.01", "Ga16": "F102 1.85, F101 1.87, F100 1.89, F177 1.90, F99 1.91, F98 1.93"}, "gap_eV": {"r²SCAN+rVV10": 4.44, "HSE06-D3(BJ)": 5.98}, "dipole_e_Å": 0.3}]}, "run_times": ["r²SCAN+rVV10 relaxation in our DFT code, with the learned potential PET-MAD choosing the steps, 20 runs (188 to 194 atoms): 59 to 362 s each on 16 vCPUs (AMD EPYC, AMD EPYC 9755, Intel Xeon).", "r²SCAN+rVV10 single point in our DFT code, with a search for lower electronic states, 20 runs (188 to 194 atoms): 98 to 518 s each on 16 vCPUs (AMD EPYC, AMD EPYC 9755, Intel Xeon, Intel Xeon 6975P-C).", "search for low forms with the learned potential PET-MAD and D3(BJ), 7 runs (188 to 194 atoms): 2,439 to 4,859 s each on 16 vCPUs (AMD EPYC, Intel Xeon).", "search for low forms with the learned potential PET-MAD and D3(BJ) (192 atoms): 2,441 s on 32 vCPUs (Intel Xeon).", "rev-vdW-DF2 single point in our DFT code, with a search for lower electronic states, 5 runs (188 to 194 atoms): 71 to 346 s each on 16 vCPUs (AMD EPYC, AMD EPYC 9755, Intel Xeon).", "RPBE single point in our DFT code, with a search for lower electronic states, 5 runs (188 to 194 atoms): 50 to 278 s each on 16 vCPUs (AMD EPYC, AMD EPYC 9755, Intel Xeon).", "HSE06-D3(BJ) single point in our DFT code, with a search for lower electronic states, 2 runs (188 to 192 atoms): 20 to 21 s each on one H200.", "ωB97M-V single point in our DFT code, with a search for lower electronic states (192 atoms): 58 s on one H200.", "HSE06-D3(BJ) single point in our DFT code, with a search for lower electronic states (193 atoms): 1,203 s on 16 vCPUs (AMD EPYC 9755).", "a run of our DFT code that needed more memory (193 atoms): 1,330 s on 16 vCPUs (Intel Xeon 6975P-C).", "ωB97M-V single point in our DFT code, with a search for lower electronic states, 4 runs (188 to 194 atoms): 59 to 74 s each on one H100.", "HSE06-D3(BJ) single point in our DFT code, with a search for lower electronic states, 2 runs (188 to 194 atoms): 21 to 31 s each on one H100.", "search for a molecule's low forms with the learned potential OrbMol-v2, 4 runs (2 to 6 atoms): 8 to 16 s each on 8 vCPUs (AMD EPYC).", "r²SCAN+rVV10 relaxation of a molecule in our DFT code, with the learned potential OrbMol-v2 choosing the steps, 5 runs (2 to 6 atoms): 12 to 27 s each on 16 vCPUs (AMD EPYC).", "r²SCAN+rVV10 single point of a molecule in our DFT code, with a search for lower electronic states, 5 runs (2 to 6 atoms): 29 to 190 s each on 8 vCPUs (AMD EPYC, Intel Xeon).", "rev-vdW-DF2 single point of a molecule in our DFT code, with a search for lower electronic states, 4 runs (2 to 6 atoms): 18 to 101 s each on 8 vCPUs (AMD EPYC, Intel Xeon).", "RPBE single point of a molecule in our DFT code, with a search for lower electronic states, 4 runs (2 to 6 atoms): 9 to 57 s each on 8 vCPUs (AMD EPYC, Intel Xeon).", "HSE06-D3(BJ) single point of a molecule in our DFT code, with a search for lower electronic states, 4 runs (2 to 6 atoms): 19 to 175 s each on 8 vCPUs (AMD EPYC, Intel Xeon).", "ωB97M-V single point of a molecule in our DFT code, with a search for lower electronic states, 3 runs (2 to 4 atoms): 61 to 66 s each on 8 vCPUs (AMD EPYC).", "a run of our DFT code that needed more memory (6 atoms): 232 s on 8 vCPUs (Intel Xeon).", "ωB97M-V single point of a molecule in our DFT code, with a search for lower electronic states (6 atoms): 18 s on one H100.", "r²SCAN+rVV10 single point of the bulk crystal in our DFT code, with a search for lower electronic states (8 atoms): 5 s on 16 vCPUs (AMD EPYC).", "rev-vdW-DF2 single point of the bulk crystal in our DFT code, with a search for lower electronic states (8 atoms): 5 s on 16 vCPUs (AMD EPYC).", "RPBE single point of the bulk crystal in our DFT code, with a search for lower electronic states (8 atoms): 4 s on 16 vCPUs (AMD EPYC).", "HSE06-D3(BJ) single point of the bulk crystal in our DFT code, with a search for lower electronic states (8 atoms): 56 s on 16 vCPUs (AMD EPYC).", "ωB97M-V single point of the bulk crystal in our DFT code, with a search for lower electronic states (8 atoms): 18 s on one H200."]}